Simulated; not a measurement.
{"formula": "Nb3O7Cl", "space_group": "Pnma", "property": "band gap", "method": {"name": "HSE06, without phonons or spin–orbit coupling, but for the values that name the coupling", "program": "dft", "known_error": "In our tests on 25 oxides of early transition metals to which it gave 2 to 4 eV, HSE06 missed the measured gap, mostly an edge of absorption, by 0.4 eV on average, and was usually too wide."}, "structure": {"cell": {"a": 15.595, "b": 10.953, "c": 3.847}, "sites": [["Nb", "4c", 0.0307, 0.25, 0.0474], ["Nb", "8d", 0.164, 0.5361, 0.0011], ["O", "4c", 0.0242, 0.25, 0.5137], ["O", "8d", 0.0668, 0.6253, 0.9943], ["O", "8d", 0.1139, 0.1163, 0.0056], ["O", "8d", 0.2001, 0.5298, 0.5021], ["Cl", "4c", 0.2587, 0.25, 0.5066]], "relaxed_in": "r²SCAN", "starting_structure": "a measured one from the Crystallography Open Database"}, "values": {"band_gap_eV": 3.35, "gap_type": "direct", "valence_top_at": "Γ", "conduction_bottom_at": "Γ", "least_direct_gap_eV": 3.35, "band_gap_with_spin_orbit_eV": 3.34}, "ground_state": {"method": "r²SCAN", "program": "dft", "energy_above_hull_meV_per_atom": 0, "band_gap_eV": 2.52, "magnetic_order": "none"}, "notes_on_the_results": {"notes": ["The gap with spin–orbit coupling is HSE06's, less the 0.01 eV that the coupling takes from the gap in r²SCAN on this structure."]}, "run_times": {"this_property": ["HSE06 single point with band energies (44 atoms, 24 k-points, bands at 5 k-points): 59 s on 32 vCPUs (AMD EPYC).", "r²SCAN+SOC single point with band energies (44 atoms, 20 k-points, with a search for the band edges over many further k-points): 47 s on 16 vCPUs (AMD EPYC).", "Together these used 44 vCPU-minutes.", "Of these, the runs added for a study of the band edges with spin–orbit coupling (methods run: r²SCAN+SOC) used 13 vCPU-minutes.", "A calculation may also rest on runs that weren't added for it."]}}